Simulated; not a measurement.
{"formula": "CsCuHfTe3", "space_group": "P2_1/m", "property": "electric field gradients and quadrupole couplings", "method": {"name": "r²SCAN+rVV10", "program": "dft", "known_error": "In our tests on 74 crystals, 83 quadrupole couplings of various elements lay typically 10% from the measured ones, and within 25% four times in five, though small ones can be far off."}, "notes": ["The gradients are for atoms at rest. Vzz is the tensor's principal value of largest size. A coupling is the size of eQVzz/h, for the isotope's tabulated quadrupole moment Q (Stone, IAEA, INDC(NDS)-0833, 2021). A site's number counts its element's sites in the structure's order.", "Spin–orbit coupling is left out, which can move the gradients at and beside Hf and Te. In our tests it moved some heavy elements' by next to nothing, and Bi's in Bi₂Se₃ by over half.", "The remaining notes are on the crystal's structure and ground state.", "The ground state's two gaps alone don't show whether spin–orbit coupling has inverted the bands.", "r²SCAN+rVV10 puts Cu's and Ag's filled d levels too high, so such a compound's gap is typically 0.6 to 1.1 eV too narrow, and can close.", "With spin–orbit coupling a gap in r²SCAN+rVV10 is usually too narrow, unless the bands are inverted, so it needn't be nearer the real one than the gap without."], "values": {"sites": {"Cs": {"Vzz_1e21_V_per_m2": -6.5, "asymmetry": 0.42, "isotope": "133Cs", "quadrupole_coupling_size_MHz": 0.539, "highest_NQR_line_MHz": 0.113}, "Cu": {"Vzz_1e21_V_per_m2": 2.08, "asymmetry": 0.0, "Vzz_axis": "at 18° to its shortest bond (to Te)", "isotope": "63Cu", "quadrupole_coupling_size_MHz": 11.1, "highest_NQR_line_MHz": 5.53}, "Hf": {"Vzz_1e21_V_per_m2": -9.52, "asymmetry": 0.05, "isotope": "177Hf", "quadrupole_coupling_size_MHz": 776, "highest_NQR_line_MHz": 166}, "Te1": {"Vzz_1e21_V_per_m2": 11.4, "asymmetry": 0.68}, "Te2": {"Vzz_1e21_V_per_m2": -6.95, "asymmetry": 0.25}, "Te3": {"Vzz_1e21_V_per_m2": -13.1, "asymmetry": 0.41}}}, "structure": {"cell": {"a": 9.854, "b": 4.152, "c": 10.631, "beta": 115.29}, "sites": [["Cs", "2e", 0.2391, 0.25, 0.2631], ["Cu", "2e", 0.084, 0.25, 0.6014], ["Hf", "2e", 0.6943, 0.25, 0.1658], ["Te", "2e", 0.1151, 0.25, 0.858], ["Te", "2e", 0.5245, 0.25, 0.8583], ["Te", "2e", 0.7865, 0.25, 0.4531]], "relaxed_in": "r²SCAN+rVV10", "starting_structure": "a calculated one from the Alexandria database"}, "ground_state": {"method": "r²SCAN+rVV10", "program": "dft", "energy_above_hull_meV_per_atom": 0, "magnetic_order": "none"}, "notes_on_the_results": {"notes": ["By Löwdin's projections, Cu's d orbitals hold 9.80 electrons, and dxy + dx²−y² − (dxz + dyz)/2 − dz² is +0.03, with z along the axis of Vzz. These counts move charge from anions to cations, so they compare only between sites with like neighbours, and to about 0.03 electron. A positive imbalance makes Vzz more positive, but uneven p orbitals, which aren't counted, often outweigh it."]}, "run_times": {"this_property": ["r²SCAN+rVV10 single point with electric field gradients (12 atoms, 100 k-points): 26 s on 16 vCPUs (Intel Xeon).", "r²SCAN+rVV10 single point (12 atoms, 100 k-points): 25 s on 16 vCPUs (Intel Xeon).", "Together these used 14 vCPU-minutes."]}}